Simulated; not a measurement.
{"formula": "C16H4N2S2F6", "space_group": "P-1", "property": "orbital make-up of the electronic states", "method": {"name": "r²SCAN+rVV10, with Löwdin's projections of the states", "program": "our DFT code", "known_error": "In our tests on 61 crystals, our DFT code and VASP agreed within 0.05 eV on a centre and 1 point on a share nine times in ten, but another choice of orbitals often changes a share by 10 to 60% of itself, and typically moves a centre by 0.1 eV, or by 0.3 for an early metal's d and 0.7 for a metal's p."}, "notes": ["Our DFT code projects the states on free atoms' orbitals, made orthogonal by Löwdin's method, and our own script averages over energy, so counts and shares are approximate.", "A shell's centre is the mean energy of the middle 80% of its filled states, over all its element's atoms, and its marks are the means around their 10% and 90% points. Its count includes its share of the bonds, so a formally empty shell has one too.", "Energies are from the valence-band top, and states are counted down to −12 eV. A shell may have gaps between its marks, so its centre is a mean and needn't be a level. Weight in a distant band can pull a mark far out, and the centre too.", "The shares of the highest filled and the lowest empty state are means over any states that are degenerate with them. Those within 0.3 eV can differ, since a flatter band nearby can outweigh that state.", "The rest of the states lies in shells that aren't named, such as most elements' outer s, or in no orbital, as between the atoms.", "The remaining notes are on the crystal's structure and ground state.", "In a crystal of molecules, the gap in r²SCAN+rVV10 was typically 35 to 45% narrower than by G₀W₀ in our tests."], "caution": "Some of these results are doubtful; see the notes after them.", "structure": {"cell": {"a": 3.689, "b": 6.011, "c": 15.706, "alpha": 91.57, "beta": 96.09, "gamma": 94.86}, "sites": [["C", "2i", 0.0582, 0.1108, 0.4932], ["C", "2i", 0.2207, 0.9684, 0.6341], ["C", "2i", 0.255, 0.7226, 0.757], ["C", "2i", 0.3248, 0.9467, 0.1377], ["C", "2i", 0.3494, 0.9304, 0.7227], ["C", "2i", 0.3668, 0.6838, 0.8411], ["C", "2i", 0.4235, 0.1528, 0.1065], ["C", "2i", 0.4401, 0.9107, 0.2224], ["H", "2i", 0.0919, 0.5945, 0.7167], ["H", "2i", 0.1638, 0.8179, 0.0975], ["N", "2i", 0.0305, 0.8096, 0.5845], ["S", "2i", 0.2966, 0.2273, 0.586], ["F", "2i", 0.2737, 0.4873, 0.875], ["F", "2i", 0.3173, 0.1987, 0.0252], ["F", "2i", 0.3401, 0.71, 0.2529]], "relaxed_in": "r²SCAN+rVV10", "starting_structure": "a measured one from the Crystallography Open Database"}, "values": {"filled_shells": {"C 2p": {"electrons_per_atom": 2.5, "centre_eV": -5.84, "lower_mark_eV": -10.2, "upper_mark_eV": -1.3}, "H 1s": {"electrons_per_atom": 0.7, "centre_eV": -6.72, "lower_mark_eV": -10.8, "upper_mark_eV": -4.3}, "N 2p": {"electrons_per_atom": 3.5, "centre_eV": -4.13, "lower_mark_eV": -9.4, "upper_mark_eV": -1.5}, "S 3p": {"electrons_per_atom": 3.8, "centre_eV": -3.83, "lower_mark_eV": -7.8, "upper_mark_eV": -1.3}, "F 2p": {"electrons_per_atom": 5.2, "centre_eV": -6.73, "lower_mark_eV": -9.9, "upper_mark_eV": -3.9}}, "shares_within_0.3_eV_of_the_valence_band_top_percent": {"C 2p": 85, "F 2p": 6, "N 2p": 5, "S 3p": 3, "the rest": 1}, "shares_within_0.3_eV_of_the_conduction_band_bottom_percent": {"C 2p": 71, "S 3p": 13, "N 2p": 10, "F 2p": 3, "the rest": 3}, "shares_of_the_highest_filled_state_percent": {"C 2p": 84, "N 2p": 9, "F 2p": 6, "the rest": 1}, "shares_of_the_lowest_empty_state_percent": {"C 2p": 72, "S 3p": 11, "N 2p": 11, "F 2p": 3, "the rest": 3}}, "ground_state": {"method": "r²SCAN+rVV10", "program": "our DFT code", "energy_above_hull_meV_per_atom": 302, "magnetic_order": "none"}, "notes_on_the_results": {"notes": ["What a shell has below the lowest energy that is counted, as in the 2s bands of N, O and F, is left out, so its count can be short. That limit may run through a band here, so the marks and centres of C 2p and H 1s may depend on it."]}, "run_times": {"this_property": ["Our DFT code, r²SCAN+rVV10 single point with density of states (30 atoms, 105 k-points, 600-point k-mesh for the density of states): 2.4 min on 16 vCPUs (Intel Xeon)."]}}